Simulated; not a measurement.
{"formula": "BaNi2V2O8", "space_group": "R-3", "property": "band gap and magnetic moments under pressure", "method": {"name": "r²SCAN+U (U = 2.4 eV on Ni and 1 eV on V), from cells of slightly less and more volume with the shape and atoms relaxed, at 0 K", "program": "dft", "known_error": "In our tests of r²SCAN on nine mostly stiff crystals without moments, the gap's dE/d ln V was on average 1.0 eV from the measured one and its dE/dP 7 meV per GPa, though a soft crystal's error per GPa can be many times that, and those tests say nothing of a magnet's slopes."}, "notes": ["The remaining notes are on the crystal's structure and ground state.", "In our tests on oxides of divalent Mn or Ni, the gap in r²SCAN with a U was mostly too narrow, by up to 1.8 eV.", "r²SCAN+U can choose the wrong magnetic order, or give one to a crystal that really has none."], "caution": "Some of these results are doubtful; see the notes after them.", "structure": {"cell": {"a": 5.021, "c": 22.638}, "sites": [["Ba", "3a", 0, 0, 0], ["Ni", "6c", 0, 0, 0.1694], ["V", "6c", 0, 0, 0.425], ["O", "6c", 0, 0, 0.3516], ["O", "18f", 0.0028, 0.3449, 0.781]], "relaxed_in": "r²SCAN+U (U = 2.4 eV on Ni and 1 eV on V)", "starting_structure": "a measured one from the Crystallography Open Database"}, "values": {"gap_slope_with_pressure_meV_per_GPa": -2.7, "gap_slope_with_log_volume_eV": 0.18, "least_direct_gap_slope_with_log_volume_eV": 0.17, "log_moment_slope_with_log_volume": 0.04, "hydrostatic_bulk_modulus_GPa": 64.8}, "ground_state": {"method": "r²SCAN+U", "program": "dft", "energy_above_hull_meV_per_atom": 0, "band_gap_eV": 3.15, "magnetic_order": "antiferromagnetic"}, "notes_on_the_results": {"notes": ["With 2% less and more volume (steps of 0.02 in ln V), and the shape and atoms relaxed, in the same magnetic order, the pressure changes by +1.40 and −1.19 GPa, which is a bulk modulus of 64.8 GPa. Each 1% of volume changes a by 0.10% and c by 0.80%.", "The r²SCAN+U gap changes by −5 meV when squeezed and by +3 meV when stretched, so dE/d ln V is 0.18 eV and dE/dP is −2.7 meV per GPa.", "The gap stays direct, so the least direct gap has nearly the same slope.", "The integral of the spin density's size, which is 0.29 μB per atom, changes by −0.09% when squeezed and by +0.08% when stretched, so d ln m/d ln V is 0.04.", "A slope of under 1 eV in the volume is within the method's error, so even its sign is unsure."]}, "run_times": {"this_property": ["r²SCAN+U relaxation in a fixed cell, 5 runs (13 atoms, 256 k-points, spin-polarised): from 20 s (2 steps) to 30 s (5 steps) on 16 vCPUs (AMD EPYC), summing to 2.2 min.", "r²SCAN+U single point with band energies, 3 runs (13 atoms, 256 k-points, bands at 37 k-points, spin-polarised): 16 to 18 s each on 16 vCPUs (AMD EPYC), summing to 51 s.", "Together these used 49 vCPU-minutes."]}}